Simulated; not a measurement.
{"formula": "Cd0.939Pb0.061Te", "space_group": "F-43m", "property": "random alloy", "of": {"alloy": "Cd1-xPbxTe", "x": 0.061}, "method": {"name": "r²SCAN+rVV10 on a special quasirandom cell of 66 atoms, at 0 K and without the entropy of mixing; the gap is HSE06's without spin–orbit coupling, self-consistent on one k-point, plus what a dense mesh adds in the end members, and with degenerate band edges averaged", "program": "The DFT code, and icet 4.0 for the arrangement", "known_error": "In our tests on 14 alloys of tetrahedral semiconductors, the gap (with spin–orbit coupling, where that was calculated) was on average 0.2 eV narrower than the measured one (mostly at low temperature)."}, "notes": ["In our tests two codes' mixing energies differed by up to 1.3 meV per atom, which here would be 0.05 eV in the interaction parameter.", "The cell holds only 2 Pb atoms, so it is a rough stand-in for a random alloy.", "The distances are means over each shared site's 4 nearest atoms.", "The formation energy is relative to hcp Cd, fcc Pb and trigonal Te."], "caution": "Some of these results are doubtful; see the notes after them.", "values": {"band_gap_eV": 1.42, "band_gap_with_spin_orbit_eV": null, "gap_type": null, "bowing_at_this_x_eV": null, "end_members_gaps_in_this_structure_eV": {"CdTe": 1.57, "PbTe": 0.92}, "mixing_energy_meV_per_atom": 7.2, "interaction_parameter_eV_per_shared_site": 0.254, "formation_energy_eV_per_atom": -0.489, "density_g_per_cm3": 5.82, "volume_Å3_per_atom": 35.06, "volume_above_vegards_law_percent": -0.8, "mean_nearest_neighbour_distances_Å": {"Cd–Te": 2.83, "Pb–Te": 3.09}}, "structure": {"cell": {"a": 6.546}, "sites": [[{"Cd": 0.939, "Pb": 0.061}, "4a", 0, 0, 0], ["Te", "4c", 0.25, 0.25, 0.25]], "relaxed_in": "r²SCAN+rVV10", "starting_structure": "one between the relaxed CdTe and PbTe, both begun in the structure of CdTe, which is a measured one from the Crystallography Open Database"}, "ground_state": {"method": "r²SCAN+rVV10", "program": "dft", "energy_above_hull_meV_per_atom": 26}, "notes_on_the_results": {"notes": ["The valence top has only 37% of its weight at Γ, unlike an end member's, so the gap counts as neither direct nor indirect. It may be narrower in a larger cell.", "The gap with spin–orbit coupling has no value, since the valence top's levels lie 0.28 eV apart in this cell, and the coupling moves them differently. Taken as it stands, the coupling's change of −0.18 eV would give 1.24 eV.", "The bowing has no value, since a band edge is unlike the end members'. Taken as they stand, the gaps would give 4.97 eV.", "That figure is of the gap at Γ, which is 1.57 eV in CdTe and 3.68 in PbTe.", "By a learned potential, PbTe would distort in this structure and gain 121 meV per atom. Its energy and volume leave that out, while the alloy's cell was free to distort, so the mixing energy may be too low, and the departure from Vegard's law may be the distortion's.", "Among measured and predicted phases the hull is of CdTe (F-43m) and PbTe (Fm-3m), and lies 19 meV per atom below the end members in this structure, from which the mixing energy is taken.", "The structure is the supercell's average, in CdTe's symmetry, and the atoms lie up to 0.76 Å from its sites. A learned potential took the relaxation's first steps, and DFT finished it."]}, "run_times": {"this_property": ["r²SCAN+rVV10 single point, 7 runs (2 atoms): from 3 s (5×5×5 k-mesh) to 14 s (264 k-points) on 4 vCPUs, summing to 51 s.", "r²SCAN+rVV10 relaxation, 5 runs (2 atoms): from 5 s (5×5×5 k-mesh, 5 steps) to 9 s (432 k-points, 3 steps) on 4 vCPUs, summing to 34 s.", "r²SCAN+rVV10 relaxation (66 atoms, 2×2×2 k-mesh, 12 steps): 7.0 min on 16 vCPUs (AMD EPYC).", "r²SCAN+rVV10 single point with band energies, 6 runs (2 atoms): from 2 s (5×5×5 k-mesh, bands at 2 k-points) to 8 s (6×6×6 k-mesh, bands at 69 k-points) on 4 vCPUs, summing to 35 s.", "r²SCAN+rVV10 single point with band energies (66 atoms, 1 k-point, bands at 1 k-point): 30 s on 16 vCPUs (AMD EPYC).", "r²SCAN+rVV10+SOC single point with band energies, 4 runs (2 atoms): from 4 s (5×5×5 k-mesh, with a search for the band edges over many further k-points) to 12 s (33 k-points, bands at 3 k-points) on 4 vCPUs, summing to 31 s.", "r²SCAN+rVV10+SOC single point with band energies (66 atoms, 1 k-point, bands at 1 k-point): 2.0 min on 16 vCPUs (AMD EPYC).", "The learned potential PET-MAD, first guess at the structure, which DFT may not use (2 atoms): 8 s on 4 vCPUs (AMD EPYC).", "The learned potential PET-MAD, relaxations of the shaken end members, with the choice of their supercell (66 atoms): 88 s on 4 vCPUs (Intel Xeon).", "HSE06 single point with band energies, 4 runs (2 atoms, bands at 3 k-points): from 11 s (33 k-points) to 19 s (6×6×6 k-mesh) on 16 vCPUs (AMD EPYC), summing to 59 s.", "icet and the learned potential PET-MAD, search for a special quasirandom structure, and its relaxation to start DFT from (66 atoms): 46 s on 4 vCPUs (AMD EPYC).", "HSE06 single point with unfolded bands (66 atoms, 1 k-point, bands at 1 k-point): 14 min on 32 vCPUs (AMD EPYC).", "Together these used 11 vCPU-hours.", "Of these, the runs added for a random alloy's supercell (methods run: r²SCAN+rVV10, a learned potential, HSE06, r²SCAN+rVV10+SOC) used 11 vCPU-hours.", "A calculation may also rest on runs that weren't added for it.", "Its runs, timed or not, include those on its pure end members."]}}